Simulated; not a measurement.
{"formula": "SrPdP", "space_group": "P2_13", "property": "plasma frequency and Fermi velocity", "method": {"name": "r²SCAN", "program": "The DFT code and BoltzTraP2 26.3.1", "known_error": "In our tests on 28 metals, its plasma frequencies missed the measured ones by 13% in the median and were mostly too high, most of all in the magnets Fe and FeSn, at 1.7 and 2.6 times the measured."}, "notes": ["BoltzTraP2 interpolated the bands from 791 irreducible k-points. The sums over the Fermi surface are at 300 K, without spin–orbit coupling. The plasma frequency is Drude's, unscreened. All electrons are taken to have one mean free path λ, which isn't calculated. Correlations that make electrons heavier are left out."], "caution": "Some of these results are doubtful; see the notes after them.", "structure": {"cell": {"a": 6.425}, "sites": [["Sr", "4a", 0.1018, 0.1018, 0.1018], ["Pd", "4a", 0.4074, 0.4074, 0.4074], ["P", "4a", 0.8219, 0.8219, 0.8219]], "relaxed_in": "r²SCAN", "starting_structure": "a calculated one from the Alexandria database"}, "values": {"plasma_frequency_eV": 1.17, "rms_fermi_velocity_1e5_m_per_s": 2.55, "resistivity_times_mean_free_path_1e-16_ohm_m2": 101}, "ground_state": {"method": "r²SCAN", "program": "dft", "energy_above_hull_meV_per_atom": 17, "magnetic_order": "none"}, "notes_on_the_results": {"notes": ["On their own k-mesh, these sums have 0.18 states per eV and atom at the Fermi level.", "In this method it has few carriers, whose number rests on a slight overlap of the bands, so these figures are only rough.", "The remaining notes are on the crystal's structure and ground state.", "The crystal lies 17 meV per atom above another structure of this formula, one built by analogy with a form of SrPdAs, in space group P6_3/mmc."]}, "run_times": {"this_property": ["r²SCAN single point with band energies (12 atoms, 250 k-points, bands at 22 k-points): 38 s on 4 vCPUs (Intel Xeon).", "r²SCAN single point with band energies, 8 runs (12 atoms, 250 k-points): from 11 s (bands at 121 k-points) to 51 s (bands at 791 k-points) on 16 vCPUs, summing to 3.9 min.", "BoltzTraP2, band interpolation and Boltzmann transport, 5 runs (12 atoms, 8 bands): from 2 s (22 irreducible k-points) to 7 s (791 irreducible k-points) on 4 vCPUs (AMD EPYC), summing to 19 s.", "Together these used 66 vCPU-minutes."]}}